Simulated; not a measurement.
{"formula": "Bi3SeCl7", "space_group": "P3m1", "property": "one free layer's structure and bands, and the energy to peel it off the crystal", "method": {"name": "r²SCAN+rVV10, with HSE06 for the gap that is marked so", "program": "dft", "known_error": "In our tests its exfoliation energies lay within the wide scatter of measurements for three crystals and 35% under the one measurement for a fourth, the gaps of 11 monolayers were on average a fifth narrower than tunnelling spectra give on a substrate (which itself narrows them), and the ionisation energies of three dichalcogenides were within 0.15 eV of the usual values on a substrate, so that with the narrow gaps their affinities came out 0.4 to 0.6 eV too large, while wide-gap BN's ionisation energy was 1.5 eV too small. Those tests were all without HSE06."}, "notes": ["The layer is polar, so its ionisation energies and affinities are for its lower face and then its upper one, by the heights in its structure.", "The layer's other figures leave out spin–orbit coupling.", "The shortest contact between the crystal's layers is Se–Cl.", "The layer was relaxed with about 14 Å of vacuum between its images, keeping its symmetry, and wasn't tested for distortions or unstable vibrations. Its cell is converged to about 0.3% by its stress, with any steps made between relaxations in fixed cells.", "The space group and the ground state are the bulk crystal's, as are the sizes of the errors in the later notes, though their warnings about the method hold for the layer too.", "The remaining notes are on the crystal's structure and ground state.", "Without spin–orbit coupling, the gap in r²SCAN+rVV10 of a compound of Pb, Bi or Po can be far wider than the real one, as it is in PbTe and Bi₂Te₃.", "With spin–orbit coupling a gap in r²SCAN+rVV10 is usually too narrow, so it needn't be nearer the real one than the gap without."], "caution": "Some of these results are doubtful; see the notes after them.", "values": {"exfoliation_energy_meV_per_Å2": 10.4, "exfoliation_energy_meV_per_atom": 53, "exfoliation_energy_from_a_better_stacking_meV_per_Å2": 11.1, "layer_band_gap_eV": 2.83, "layer_gap_is_direct": false, "layer_least_direct_gap_eV": 3.3, "layer_valence_top_at": "K", "layer_conduction_bottom_at": "Γ", "layer_band_gap_hse06_eV": 3.29, "layer_band_gap_with_spin_orbit_eV": 2.04, "layer_ionisation_energy_eV": [7.48, 7.29], "layer_electron_affinity_eV": [4.65, 4.46], "layer_step_in_vacuum_level_eV": 0.19, "layer_magnetic_order": "none", "layer_thickness_between_outermost_nuclei_Å": 3.38, "layer_strain_when_freed_percent": 0.3, "layer_spacing_in_the_crystal_Å": 6.05, "shortest_contact_between_layers_Å": 3.65}, "structure": {"free_layer": {"layer_group_in_its_standard_setting": "p3m1", "cell": {"a": 8.051, "b": 8.051, "gamma": 120.0}, "columns": ["element", "x", "y", "height_Å"], "atoms": [["Bi", 0.326, 0.163, 0.02], ["Bi", 0.837, 0.163, 0.02], ["Bi", 0.837, 0.674, 0.02], ["Se", 0.0, 0.0, 1.69], ["Cl", 0.6667, 0.3333, -1.69], ["Cl", 0.161, 0.3219, -1.507], ["Cl", 0.161, 0.839, -1.507], ["Cl", 0.6781, 0.839, -1.507], ["Cl", 0.5059, 0.0118, 1.495], ["Cl", 0.5059, 0.4941, 1.495], ["Cl", 0.9882, 0.4941, 1.495]], "relaxed_in": "r²SCAN+rVV10"}, "bulk_crystal": {"cell": {"a": 8.029, "c": 6.048}, "sites": [["Bi", "3d", 0.1632, 0.8368, 0], ["Se", "1a", 0, 0, 0.2746], ["Cl", "1b", "1/3", "2/3", 0.7179], ["Cl", "3d", 0.4957, 0.5043, 0.243], ["Cl", "3d", 0.8366, 0.1634, 0.7471]], "relaxed_in": "r²SCAN+rVV10", "starting_structure": "a calculated one from the Alexandria database"}}, "ground_state": {"method": "r²SCAN+rVV10", "program": "dft", "energy_above_hull_meV_per_atom": 40, "magnetic_order": "none"}, "notes_on_the_results": {"notes": ["By an estimate from runs of rigid layers, the crystal would gain 0.7 meV/Å² by sliding its layers to another stacking.", "Where the edges lie is less sure than the gap, since other valleys may come close.", "In HSE06, by the DFT code, at the same positions and without spin–orbit coupling or a dipole correction, the layer's gap is 3.29 eV, indirect by 0.48 eV. The crystal's gap in HSE06 is 3.22 eV.", "In the DFT code's r²SCAN+rVV10, with no dipole correction, the layer's gap is 2.04 eV with spin–orbit coupling and 2.83 eV without."]}, "run_times": {"this_property": ["r²SCAN+rVV10 single point, 11 runs (11 atoms): from 7 s (45 k-points) to 25 s (9 k-points, cell with vacuum) on 4 vCPUs, summing to 2.3 min.", "r²SCAN+rVV10 relaxation in a fixed cell, 3 runs (11 atoms, 9 k-points, cell with vacuum, 5 steps): 15 to 16 s each on 4 vCPUs (AMD EPYC), summing to 46 s.", "r²SCAN+rVV10 single point with band energies, 4 runs (11 atoms, 9 k-points, cell with vacuum): from 19 s to 40 s (both of those: bands at 44 k-points) on 16 vCPUs, summing to 1.9 min.", "HSE06 single point with band energies (11 atoms, 9 k-points, bands at 3 k-points, cell with vacuum): 47 s on 32 vCPUs (Intel Xeon).", "HSE06 single point with band energies (11 atoms, 36 k-points, bands at 1 k-point): 12 s on 16 vCPUs (AMD EPYC).", "r²SCAN+rVV10+SOC single point with band energies, 2 runs (11 atoms, 9 k-points, cell with vacuum): 18 s (bands at 11 k-points) and 21 s (with a search for the band edges over many further k-points) on 16 vCPUs (AMD EPYC).", "Together these used 82 vCPU-minutes."]}}